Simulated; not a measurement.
{"formula": "BeAl2O4", "space_group": "Pnma", "property": "the electronic and static permittivities, Born charges and optical vibrations at Γ", "method": {"name": "the dielectric response, starting from the crystal as relaxed in r²SCAN+D3", "program": "our DFT code", "run_in": "r²SCAN+D3", "as_run": ["Our DFT code calculated the response to a field and the vibrations at Γ by perturbation theory in r²SCAN+D3, for the relaxed crystal."], "by_quantity": ["birefringence: r²SCAN+D3, of the electrons alone, at long wavelengths; in size", "refractive index: r²SCAN+D3, of the electrons alone, at long wavelengths"], "in_general": "Perturbation theory gives the electronic permittivity and, except in most magnets, the Born charges. Where it can't take the ground state's functional, another stands in. Harmonic vibrations give the ions' part. Against measurements, r²SCAN's electronic permittivity was typically 5% off (HSE06's 2%), at worst 31% high or 66% low, and the top frequency 3%. Across 120 crystals, r²SCAN's static permittivity was typically 4% off below 20, and 21% above. Our DFT code gives the electrons' response and force constants. A repeat uses VASP. Our own scripts take slopes where runs give only forces or Berry phases, impose symmetry and sum rules, find the modes, and apply Gonze and Lee's formulas."}, "notes": ["Our DFT code calculated the response to a field and the vibrations at Γ by perturbation theory in r²SCAN+D3, for the relaxed crystal."], "values": {"electronic_permittivity": 2.98, "static_permittivity": 8.6, "refractive_index": 1.727, "birefringence": 0.007, "lowest_optical_vibration_at_Γ_in_cm⁻¹": 165, "highest_vibration_at_Γ_without_the_longitudinal_shift_in_cm⁻¹": 987, "highest_vibration_at_Γ_with_the_longitudinal_shift_in_cm⁻¹": 1111}, "structure": {"cell": {"a": 9.372, "b": 5.456, "c": 4.41}, "sites": [["Be", "4c", 0.0926, 0.25, 0.4326], ["Al", "4a", 0, 0, 0], ["Al", "4c", 0.2725, 0.25, 0.9948], ["O", "4c", 0.0902, 0.25, 0.7864], ["O", "4c", 0.4331, 0.25, 0.241], ["O", "8d", 0.1634, 0.0155, 0.2565]], "relaxed_in": "r²SCAN+D3", "starting_structure": "a measured one from the Crystallography Open Database"}, "notes_on_the_results": {"notes": ["Electronic permittivity ε∞, with the ions held: 2.98 along a, 3.00 along b and 2.97 along c, with a mean of 2.98. Well below the gap and above the vibrations, the mean gives a refractive index of 1.727, and the birefringence is 0.007.", "Born charges in e, as means over directions: Be +1.77 (principal values +1.62, +1.71 and +1.97), Al1 +2.84 (principal values +2.67, +2.72 and +3.14), Al2 +3.05, O1 −1.91 (principal values −2.18, −1.78 and −1.78), O2 −1.92 (principal values −2.20, −1.80 and −1.75), O3 −1.91 (principal values −2.21, −1.81 and −1.73).", "Static permittivity, with the ions free and the cell held: 9.03 along a, 8.77 along b and 8.03 along c, with a mean of 8.61. Of the 5.63 that the ions add to the mean, 0.84 comes from the vibration at 504 cm⁻¹ (kinetic energy 64% Al, 24% O and 12% Be), 0.64 from that at 528 cm⁻¹ (68% O and 30% Al) and 0.57 from that at 433 cm⁻¹ (56% Al, 28% O and 16% Be). The lowest vibration that adds 0.1 or more is at 360 cm⁻¹ (77% Al and 18% O), and adds 0.20. The polar vibrations' mean frequency, weighted by what each adds and taken over inverse squares, is 494 cm⁻¹.", "Optical vibrations at Γ, without the longitudinal shift, run from 165 to 987 cm⁻¹, and number 81. The lowest one's kinetic energy is 49% Al and 44% O, and the highest one's 78% Be and 18% O. With the field that a long polar wave brings, the highest frequency in any direction is 1111 cm⁻¹, and that vibration's kinetic energy is 60% Be and 34% O."]}, "run_times": {"this_calculation": ["Our DFT code, r²SCAN+D3 DFPT Γ-point phonons, permittivity and Born charges with their ground state (28 atoms, 48 k-points): 7.4 min on 16 vCPUs (Intel Xeon)."]}}